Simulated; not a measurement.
{"formula": "Sr6(BP4O16)(PO4)", "space_group": "I-4c2", "property": "effective masses", "method": {"name": "r²SCAN without spin–orbit coupling or phonons, as the bare bands' conductivity masses, averaged over each edge's carriers at 300 K", "program": "The DFT code and BoltzTraP2 26.3.1", "known_error": "We have no test on bands as narrow as its holes', whose masses depend strongly on the functional, and whose real carriers often hop as small polarons, while in our tests the electrons' masses of 12 semiconductors were 8% off HSE06's."}, "notes": ["A carrier's mass is the harmonic mean over directions.", "The distance to the next band is the least at one k-point, among the states within 0.1 eV of the edge.", "A density-of-states mass gives the effective density of states at 300 K, and can lie under the conductivity mass where a band isn't parabolic.", "Values are capped at 50 mₑ. A heavier mass is only rough, and the interpolation's noise can make it far too light.", "Coordinates of k are in the reciprocal axes of the conventional cell.", "The remaining notes are on the crystal's structure and ground state.", "The gap in r²SCAN is typically 20 to 30% too narrow, by our tests."], "structure": {"cell": {"a": 9.775, "c": 19.066}, "sites": [["Sr", "8e", 0.2209, 0.2209, 0.25], ["Sr", "16i", 0.0067, 0.3002, 0.0852], ["B", "4b", 0, 0, 0], ["P", "4c", 0, 0.5, 0.25], ["P", "16i", 0.0231, 0.2051, 0.9014], ["O", "16i", 0.0113, 0.3352, 0.4436], ["O", "16i", 0.0295, 0.3705, 0.7059], ["O", "16i", 0.0783, 0.0987, 0.9594], ["O", "16i", 0.0975, 0.1427, 0.3637], ["O", "16i", 0.1495, 0.2285, 0.8571]], "relaxed_in": "r²SCAN", "starting_structure": "a measured one from the Crystallography Open Database"}, "values": {"electron_mass_mₑ": 0.58, "electron_masses_by_direction_mₑ": {"in the ab plane": 0.56, "along c": 0.61}, "electron_density_of_states_mass_mₑ": 0.57, "effective_density_of_conduction_states_at_300_K_per_cm3": 1.1e+19, "conduction_bottom_at": "Γ", "distance_to_the_next_conduction_band_eV": 1.09, "hole_mass_mₑ": 34, "hole_masses_by_direction_mₑ": {"in the ab plane": 24, "along c": "over 50"}, "hole_density_of_states_mass_mₑ": 15, "effective_density_of_valence_states_at_300_K_per_cm3": 1.4e+21, "valence_top_at": "zone-boundary point k = (0, 0, 1)", "distance_to_the_next_valence_band_eV": 0.0}, "ground_state": {"method": "r²SCAN", "program": "dft", "energy_above_hull_meV_per_atom": 7, "magnetic_order": "none"}, "notes_on_the_results": {"notes": ["Holes, whose edge lies at the zone-boundary point k = (0, 0, 1): 24.1 mₑ in the ab plane and 200 along c, with a harmonic mean of 34.1. Their density-of-states mass, with all bands and valleys, is 14.6 mₑ. At the edge's own wavevector, the next band lies 0.07 eV lower. Among the states within 0.1 eV of the edge, that vertical distance falls to zero."]}, "run_times": {"this_property": ["r²SCAN single point with band energies, 5 runs (64 atoms, 16 k-points): from 27 s (bands at 12 k-points) to 8.9 min (bands at 320 k-points) on 16 vCPUs (AMD EPYC), summing to 20 min.", "BoltzTraP2, band interpolation and Boltzmann transport (64 atoms, 15 bands, 148 irreducible k-points): 4 s on 4 vCPUs (AMD EPYC).", "Together these used 5.3 vCPU-hours."]}}